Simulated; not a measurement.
{"formula": "Rb3Fe2Se4", "space_group": "Pnma", "property": "refractive index and optical absorption", "method": {"name": "r²SCAN+rVV10 by independent particles, moved to HSE06's gap, without excitons, local fields, phonons or spin–orbit coupling", "program": "dft", "known_error": "We have no test on magnets, and in our tests on 54 other crystals with direct gaps over 1.2 eV, it missed the refractive index measured below the gap by 3% on average."}, "notes": ["In a magnet one shift for all transitions is crude, and those within an ion's own shell, which colour many such crystals, are missing.", "HSE06 can open a false gap in a magnetic chalcogenide, pnictide or intermetallic compound of V, Cr, Fe, Co or Ni that is really a metal, or make a real gap far too wide: in one of our tests three times the measured one.", "The onsets share the error of HSE06's gap. In our tests on 44 magnetic insulators of 3d metals, HSE06 missed the measured gap, mostly an edge of absorption, by 0.7 eV on average, and was usually too wide.", "The remaining notes are on the crystal's structure and ground state.", "Without a U, the gap in r²SCAN+rVV10 of a compound with moments on an open d shell can be several times too narrow.", "r²SCAN+rVV10 can choose the wrong magnetic order, or give one to a crystal that really has none."], "structure": {"cell": {"a": 7.687, "b": 11.221, "c": 12.447}, "sites": [["Rb", "4c", 0.0855, 0.25, 0.2326], ["Rb", "8d", 0.072, 0.0678, 0.8654], ["Fe", "8d", 0.0468, 0.1299, 0.5284], ["Se", "4c", 0.2948, 0.25, 0.4672], ["Se", "4c", 0.4109, 0.25, 0.8347], ["Se", "8d", 0.1503, 0.5561, 0.6074]], "relaxed_in": "r²SCAN+rVV10", "starting_structure": "a measured one from the Crystallography Open Database"}, "values": {"refractive_index_at_long_wavelengths": 2.17, "electronic_permittivity": 4.72, "refractive_index_at_589_nm": 2.38, "refractive_index_at_589_nm_by_polarisation": {"along a": 2.24, "along b": 2.65, "along c": 2.24}, "birefringence_at_long_wavelengths": 0.239, "birefringence_at_589_nm": 0.413, "abbe_number": null, "onset_of_direct_absorption_at_1_per_μm_eV": 2.52, "onset_above_band_gap_eV": 0.12, "onset_of_direct_absorption_at_10_per_μm_eV": 2.67, "direct_absorption_at_589_nm_per_μm": 0, "efficiency_of_an_ideal_solar_cell_0.5_μm_thick_by_direct_absorption_percent": 11.7}, "ground_state": {"method": "r²SCAN+rVV10", "program": "dft", "energy_above_hull_meV_per_atom": 0, "magnetic_order": "antiferromagnetic"}, "notes_on_the_results": {"notes": ["Every transition is moved up by 1.14 eV, which makes the least direct gap 2.45 eV, as in HSE06. The band gap in HSE06 is 2.40 eV, and without phonons nothing is absorbed between the two.", "The transition across r²SCAN+rVV10's least direct gap, at Γ, is forbidden or nearly so: its Kane energy 2|p|²/m is under 0.01 eV. The first transition at that point whose mean Kane energy is 1 eV or more lies 1.74 eV higher.", "The polarisations' onsets lie close together: their spread, from where one reaches 1 per μm to where all do, is 0.02 eV.", "Up to 9 eV, the mean ε₂, smoothed by 0.1 eV, has peaks of 4.0 at 3.3 eV, 3.4 at 5.2 eV and 5.0 at 7.9 eV.", "The mean index rises by 0.4137 from 656 to 486 nm, for an Abbe number of 3.3, which doesn't count, since the crystal absorbs at or near those wavelengths.", "Sunlight (AM1.5G) offers 7.5 mA/cm² above the band gap of 2.40 eV, of which a film 500 nm thick on a mirror, with no reflection at its front, absorbs 6.1. With only the radiative loss of a perfect absorber with that gap, a film's efficiency would be 11.7%."]}, "run_times": {"this_property": ["HSE06 single point with band energies (36 atoms, 4 k-points, bands at 6 k-points, spin-polarised): 2.0 min on 32 vCPUs (AMD EPYC).", "r²SCAN+rVV10 single point with independent-particle optics (36 atoms, 54 k-points, 473 bands, k·p interpolation between the k-points, spin-polarised): 6.8 min on 16 vCPUs (AMD EPYC).", "r²SCAN+rVV10 single point with independent-particle optics (36 atoms, 54 k-points, 1 k-point for the optics, 96 empty bands, spin-polarised): 7.4 min on 16 vCPUs (AMD EPYC).", "Together these used 4.8 vCPU-hours."]}}